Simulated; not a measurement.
{"formula": "YMg6Zn6", "space_group": "Immm", "property": "relaxed structure and formation energy", "method": {"name": "r²SCAN", "program": "dft", "known_error": "On alloys and other crystals with few anions or none in our tests, it missed measured formation enthalpies by 0.05 eV per atom and volumes by 1.5% on average. Its competing phases and elements may have used any of our builds. Put on one zero, their energies agreed within 0.13 meV per atom in nine of ten, but about one magnetic run in fifty ended in another state."}, "notes": ["A learned potential took the relaxation's first steps, and DFT finished it. No distortion of lower symmetry was looked for, except any that an order of spins or orbitals brings, so the crystal may be unstable against one.", "The hull is built from a list of measured and predicted phases of these elements, in the same method. Most of those were relaxed by a learned potential and then loosely by DFT, which in a few left the potential's cell as it was.", "In our tests the cohesive energies of 22 transition metals missed by 0.4 eV per atom on average, and a compound carries its elements' errors in proportion.", "The states at the Fermi level are averaged over about 0.1 eV.", "A label such as Mg1 counts that element's sites, in the structure's order.", "The formation energy is relative to hcp Y (ferromagnetic in r²SCAN, unlike the real metal; the moments lower that metal by about 40 meV per Y atom), hcp Mg and hcp Zn.", "Our list of phases has no other structure of this formula, so none was compared."], "values": {"formation_energy_eV_per_atom": -0.182, "energy_above_hull_meV_per_atom": 8, "cohesive_energy_eV_per_atom": 1.97, "band_gap_eV": 0.0, "states_at_fermi_level_per_eV_per_atom": 0.24, "unenhanced_sommerfeld_coefficient_mJ_per_K2_per_mol_of_atoms": 0.56, "density_g_per_cm3": 4.4, "volume_Å3_per_atom": 18.22, "magnetic_order": "none", "dimensions_of_bonding": 3, "is_polar": false, "nearest_neighbours_Å": {"Zn–Zn": 2.66, "Mg–Zn": 2.77, "Mg–Mg": 2.85, "Y–Mg": 3.24}, "neighbours": {"Y": "8 Mg (4 at 3.24, 2 at 3.26 and 2 at 3.28 Å) and 12 Zn (4 at 3.39 and 8 at 3.59 Å)", "Mg1": "7 Mg (1 at 2.85, 2 at 3.02 and 4 at 3.36 Å), 6 Zn (4 at 2.87 and 2 at 3.01 Å) and 1 Y at 3.26 Å", "Mg2": "6 Zn (4 at 2.77 and 2 at 2.79 Å), 4 Mg (2 at 3.02 and 2 at 3.20 Å) and 2 Y at 3.24 Å", "Mg3": "6 Zn (4 at 2.84 and 2 at 2.91 Å), 7 Mg (1 at 2.94, 2 at 3.20 and 4 at 3.36 Å) and 1 Y at 3.28 Å", "Zn1": "4 Zn at 2.71 Å, 6 Mg (2 at 2.79, 2 at 2.91 and 2 at 3.01 Å) and 2 Y at 3.39 Å [distorted icosahedron]", "Zn2": "4 Zn (2 at 2.66 and 2 at 2.71 Å), 6 Mg (2 at 2.77, 2 at 2.84 and 2 at 2.87 Å) and 2 Y at 3.59 Å [icosahedron]"}, "lowest_mixture_of_other_formulas": [{"formula": "YMgZn5", "space_group": "Pnma", "share_of_atoms": 0.538, "formation_energy_eV_per_atom": -0.318, "structure_is_by_analogy": true}, {"formula": "Mg", "share_of_atoms": 0.346}, {"formula": "MgZn2", "space_group": "P6_3/mmc", "share_of_atoms": 0.115, "formation_energy_eV_per_atom": -0.165, "structure_is_from": "the Materials Project"}], "energy_above_that_mixture_meV_per_atom": 8}, "structure": {"cell": {"a": 5.326, "b": 9.359, "c": 9.505}, "sites": [["Y", "2a", 0, 0, 0], ["Mg", "4g", 0, 0.3479, 0], ["Mg", "4h", 0, 0.3037, 0.5], ["Mg", "4i", 0, 0, 0.3456], ["Zn", "4j", 0.5, 0, 0.2214], ["Zn", "8k", 0.25, 0.25, 0.25]], "relaxed_in": "r²SCAN", "before_relaxation": {"source": "a calculated one from the Alexandria database", "space_group": "Immm", "cell": {"a": 5.472, "b": 9.378, "c": 9.51}, "sites": [["Y", "2a", 0, 0, 0], ["Mg", "4g", 0, 0.3467, 0], ["Mg", "4h", 0, 0.3044, 0.5], ["Mg", "4i", 0, 0, 0.3457], ["Zn", "4j", 0.5, 0, 0.2242], ["Zn", "8k", 0.25, 0.25, 0.25]]}}, "notes_on_the_results": {"notes": ["The relaxed crystal is itself among the listed phases, one from Alexandria.", "No lower state came from starting with parallel spins."]}, "run_times": {"relaxation_and_ground_state": ["The learned potential PET-MAD, first guess at the structure, which DFT may not use (13 atoms): 16 s on 4 vCPUs (AMD EPYC).", "r²SCAN single point, 4 runs (13 atoms): from 10 s (144 k-points, light settings) to 18 s (144 k-points, spin-polarised, light settings) on 4 vCPUs (AMD EPYC), summing to 59 s.", "r²SCAN single point (13 atoms, 360 k-points): 8 s on 16 vCPUs (AMD EPYC).", "r²SCAN relaxation, 2 runs (13 atoms, 4 steps): 11 s (160 k-points) and 16 s (360 k-points) on 16 vCPUs (AMD EPYC).", "r²SCAN single point with band energies (13 atoms, 180 k-points, bands at 204 k-points): 14 s on 16 vCPUs (AMD EPYC).", "Together these used 18 vCPU-minutes."]}}